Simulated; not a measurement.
{"formula": "TlPSeS2", "space_group": "Immm", "property": "spin–orbit splittings at the band edges", "method": {"name": "r²SCAN with spin–orbit coupling", "program": "dft", "known_error": "In our tests on 11 semiconductors with no atom heavier than tellurium, r²SCAN's split-off energies were typically 5% under the measured ones (in Carrier and Wei, arXiv:cond-mat/0403409), while its gaps are usually too narrow, and its spin splittings have had only one test against measurement (Sakano et al., arXiv:1205.3005)."}, "notes": ["The bands, and so the gap, were made self-consistent with spin–orbit coupling, with no atom moved.", "The crystal has an inversion, which with time reversal keeps every level twofold, so no band's spins are split.", "The remaining notes are on the crystal's structure and ground state.", "The gap in r²SCAN+rVV10 is typically 20 to 30% too narrow, by our tests."], "structure": {"cell": {"a": 6.935, "b": 7.837, "c": 9.277}, "sites": [["Tl", "4g", 0, 0.2619, 0], ["P", "4i", 0, 0, 0.331], ["Se", "4h", 0, 0.2147, 0.5], ["S", "8m", 0.2427, 0, 0.2183]], "relaxed_in": "r²SCAN+rVV10", "starting_structure": "a calculated one, made by putting other elements into a structure from the Materials Project or the Crystallography Open Database and relaxing it with the learned potential PET-OMat"}, "values": {"r²SCAN_gap_without_the_coupling_eV": 1.51, "r²SCAN_gap_with_the_coupling_eV": 1.51, "valence_top_at": "Γ", "conduction_bottom_at": "Γ", "valence_spin_splitting_meV": 0, "valence_spin_splitting_coefficient_α_eV_Å": 0, "conduction_spin_splitting_meV": 0, "conduction_spin_splitting_coefficient_α_eV_Å": 0}, "ground_state": {"method": "r²SCAN+rVV10", "program": "dft", "energy_above_hull_meV_per_atom": 7, "magnetic_order": "none"}, "notes_on_the_results": {"notes": ["Without the coupling, neither edge is a threefold level that lies clear of the other bands, so no split-off energy is given.", "The remaining notes are on the crystal's structure and ground state.", "The crystal's strongest bonds, judged by their lengths, formed chains before its relaxation, and now form a three-dimensional network."]}, "run_times": {"this_property": ["r²SCAN single point, 2 runs (10 atoms): 8 s (45 k-points) and 8 s (144 k-points) on 4 vCPUs (AMD EPYC).", "r²SCAN single point with band energies (10 atoms, 45 k-points, bands at 51 k-points): 7 s on 16 vCPUs (AMD EPYC).", "r²SCAN single point with band energies (10 atoms, 45 k-points, bands at 10 k-points): 7 s on 4 vCPUs (Intel Xeon 6975P-C).", "r²SCAN+SOC single point with band energies (10 atoms, 45 k-points, with a search for the band edges over many further k-points): 27 s on 16 vCPUs (Intel Xeon).", "Together these used 11 vCPU-minutes."]}}